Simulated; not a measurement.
{"formula": "CaGdNi2Zn", "space_group": "Imm2", "property": "electric field gradients and quadrupole couplings", "method": {"name": "r²SCAN", "program": "our DFT code", "known_error": "In our tests on 74 crystals, none a known magnet or with a U, 83 quadrupole couplings lay typically 10% from the measured ones, but small ones can be far off, and in four salts with nearly degenerate d orbitals Fe's Mössbauer splittings were mostly 1.6 to 3 times too large."}, "notes": ["The gradients are for atoms at rest. Vzz is the tensor's principal value of largest size. A coupling is the size of eQVzz/h, for the isotope's tabulated quadrupole moment Q (Stone, IAEA, INDC(NDS)-0833, 2021).", "Spin–orbit coupling is left out, which can move the gradients at and beside Gd. In our tests it moved some heavy elements' by next to nothing, and Bi's in Bi₂Se₃ by over half.", "The gradient at Ni is less sure than the known error says. In our repeats of gradients over 0.3 × 10²¹ V/m² that passed our other checks, our DFT code's and VASP's sizes differed by over a quarter at 17 of 48 sites of Ni and 12 of 44 of Ir, against 4% of all others.", "The gradient at Gd is less sure than the known error says: in our tests on three metals, Gd's was 0.4 to 1.6 times the measured one.", "The remaining notes are on the crystal's structure and ground state.", "r²SCAN can choose the wrong magnetic order in a metal."], "caution": "Some of these results are doubtful; see the notes after them.", "values": {"sites": {"Ca": {"Vzz_1e21_V_per_m2": -1.7, "asymmetry": 0.55, "isotope": "43Ca", "quadrupole_coupling_size_MHz": 1.68, "highest_NQR_line_MHz": 0.349}, "Gd": {"Vzz_1e21_V_per_m2": 12.4, "asymmetry": 0.42, "isotope": "155Gd", "quadrupole_coupling_size_MHz": 380, "highest_NQR_line_MHz": 195}, "Ni": {"Vzz_1e21_V_per_m2": 4.68, "asymmetry": 0.78, "isotope": "61Ni", "quadrupole_coupling_size_MHz": 18.3, "highest_NQR_line_MHz": 10.0}, "Zn": {"Vzz_1e21_V_per_m2": 7.68, "asymmetry": 0.48, "Vzz_axis": "along c", "isotope": "67Zn", "quadrupole_coupling_size_MHz": 22.6, "highest_NQR_line_MHz": 6.52}}}, "structure": {"cell": {"a": 4.114, "b": 5.377, "c": 8.425}, "sites": [["Ca", "2a", 0, 0, 0], ["Gd", "2a", 0, 0, 0.3982], ["Ni", "4d", 0, 0.2623, 0.7026], ["Zn", "2b", 0, 0.5, 0.1972]], "relaxed_in": "r²SCAN", "starting_structure": "a calculated one from the Open Quantum Materials Database"}, "ground_state": {"method": "r²SCAN", "program": "our DFT code", "energy_above_hull_meV_per_atom": 31, "magnetic_order": "antiferromagnetic"}, "notes_on_the_results": {"notes": ["At Ca, Gd and Ni, a coarser mesh of k-points may change the gradient by up to a quarter, or by 0.04 × 10²¹ V/m² where it is small.", "The gradients are those of the magnetic state, whose order, uneven filling of the orbitals or slight distortion can give a site a gradient or an asymmetry that the structure's symmetry forbids. Where it makes a site's atoms differ, the largest is given. Vzz runs from +7.40 to +7.68 at Zn. An NQR line leaves out the hyperfine field of that order, which would split it."]}, "run_times": {"this_property": ["Our DFT code, r²SCAN single point with electric field gradients, 2 runs (20 atoms, spin-polarised): 3.7 min (243 k-points) and 5.8 min (512 k-points) on 16 vCPUs (Intel Xeon)."]}}